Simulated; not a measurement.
{"formula": "Na3Si3N5", "space_group": "P-1", "property": "refractive index and optical absorption", "method": {"name": "r²SCAN by independent particles, moved to HSE06's gap, without excitons, local fields, phonons or spin–orbit coupling", "program": "dft", "known_error": "In our tests on 54 crystals with direct gaps over 1.2 eV, it missed the refractive index measured below the gap by 3% on average, while Abbe numbers were about a quarter too high, and absorption near the edge was often only half the measured."}, "notes": ["The remaining notes are on the crystal's structure and ground state.", "The gap in r²SCAN is typically 20 to 30% too narrow, by our tests."], "values": {"refractive_index_at_long_wavelengths": 1.87, "electronic_permittivity": 3.48, "refractive_index_at_589_nm": 1.9, "refractive_index_at_589_nm_by_polarisation": {"at 49° from b": 1.87, "at 42° from a": 1.88, "at 50° from a": 1.93}, "birefringence_at_long_wavelengths": 0.058, "birefringence_at_589_nm": 0.061, "abbe_number": 39, "onset_of_direct_absorption_at_1_per_μm_eV": 5.13, "onset_above_band_gap_eV": 0.83, "onset_of_direct_absorption_at_10_per_μm_eV": 5.98, "direct_absorption_at_589_nm_per_μm": 0, "efficiency_of_an_ideal_solar_cell_0.5_μm_thick_by_direct_absorption_percent": 0.0}, "structure": {"cell": {"a": 5.314, "b": 6.717, "c": 7.907, "alpha": 108.32, "beta": 97.86, "gamma": 97.75}, "sites": [["Na", "2i", 0.1482, 0.3345, 0.3953], ["Na", "2i", 0.1551, 0.1182, 0.7185], ["Na", "2i", 0.3346, 0.9299, 0.1194], ["Si", "2i", 0.1927, 0.4559, 0.084], ["Si", "2i", 0.3994, 0.6121, 0.7879], ["Si", "2i", 0.4187, 0.8185, 0.4784], ["N", "2i", 0.1377, 0.5509, 0.8976], ["N", "2i", 0.2771, 0.0156, 0.4251], ["N", "2i", 0.2947, 0.7038, 0.6225], ["N", "2i", 0.3334, 0.2374, 0.0445], ["N", "2i", 0.4309, 0.6104, 0.2747]], "relaxed_in": "r²SCAN", "starting_structure": "a calculated one from the Materials Project"}, "ground_state": {"method": "r²SCAN", "program": "dft", "energy_above_hull_meV_per_atom": 55, "magnetic_order": "none"}, "notes_on_the_results": {"notes": ["Every transition is moved up by 0.88 eV, which makes the least direct gap 4.62 eV, as in HSE06. The band gap in HSE06 is 4.30 eV, and without phonons nothing is absorbed between the two.", "The transition across r²SCAN's least direct gap, at Γ, is weak: its Kane energy 2|p|²/m is 0.51 eV, as a mean over polarisations. The first transition at that point whose mean Kane energy is 1 eV or more lies 0.63 eV higher.", "Direct absorption that is under 1 per μm, but can still matter in a thick piece, begins at the least direct gap of 4.62 eV.", "Some polarisation reaches 1 per μm at 4.66 eV, and at 5.62 eV all of them do, a spread of 0.96 eV. The first polarisation lies at 22° from a and the last at 41° from c, 72° apart.", "Up to 12 eV, the mean ε₂, smoothed by 0.1 eV, has a peak of 4.8 at 10.3 eV.", "The onsets share the error of HSE06's gap. In our tests on crystals other than halides to which it gave 4 to 6 eV, HSE06 missed 14 measured band gaps by 0.4 eV on average, nearly always too narrow, and 28 edges of absorption by as much, either way."]}, "run_times": {"this_property": ["HSE06 single point with band energies (22 atoms, 24 k-points, bands at 5 k-points): 28 s on 16 vCPUs (Intel Xeon).", "r²SCAN single point with independent-particle optics (22 atoms, 72 k-points, 124 bands, k·p interpolation between the k-points): 26 s on 16 vCPUs (Intel Xeon).", "r²SCAN single point with independent-particle optics (22 atoms, 72 k-points, 1 k-point for the optics, 36 empty bands): 14 s on 16 vCPUs (Intel Xeon).", "Together these used 18 vCPU-minutes."]}}